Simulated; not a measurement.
{"formula": "HgMnTeO6", "space_group": "P312", "property": "effective masses", "method": {"name": "r²SCAN+U without spin–orbit coupling or phonons, as the bare bands' conductivity masses, averaged over each edge's carriers at 300 K", "program": "The DFT code and BoltzTraP2 26.3.1", "known_error": "We have no test on magnets, whose masses depend strongly on the functional and the U."}, "notes": ["A carrier's mass is the harmonic mean over directions.", "The distance to the next band is the least at one k-point, among the states within 0.1 eV of the edge.", "A density-of-states mass is that of one band with both spins which would hold as many carriers.", "Spin–orbit coupling on its heavy atoms can change the masses markedly.", "The moments are held in their order, which a real crystal may have lost at 300 K. Another order, even of nearly the same energy, can halve or double a heavy mass.", "These masses can depend strongly on the U, and with the same U two codes differed by a quarter in one of our tests. Real carriers in such a crystal may hop as small polarons, which are left out.", "Coordinates of k are in the reciprocal axes of the conventional cell.", "The remaining notes are on the crystal's structure and ground state.", "In our tests on oxides, the gap in r²SCAN with a U missed measured ones by 0.5 eV on average, and was about as often too wide as too narrow.", "r²SCAN+U can choose the wrong magnetic order, or give one to a crystal that really has none."], "structure": {"cell": {"a": 5.083, "c": 4.961}, "sites": [["Hg", "1a", 0, 0, 0], ["Mn", "1d", "1/3", "2/3", 0.5], ["Te", "1f", "2/3", "1/3", 0.5], ["O", "6l", 0.0038, 0.3755, 0.7126]], "relaxed_in": "r²SCAN+U (U = 1.7 eV on Mn)", "starting_structure": "a calculated one from the Alexandria database"}, "values": {"electron_mass_mₑ": 0.36, "electron_masses_by_direction_mₑ": {"in the ab plane": 0.33, "along c": 0.44}, "electron_density_of_states_mass_mₑ": 0.23, "effective_density_of_conduction_states_at_300_K_per_cm3": 2.7e+18, "conduction_bottom_at": "Γ", "distance_to_the_next_conduction_band_of_its_spin_eV": 1.2, "distance_to_the_conduction_bottom_of_the_other_spin_eV": 0.17, "hole_mass_mₑ": 1.6, "hole_masses_by_direction_mₑ": {"in the ab plane": 3.0, "along c": 0.8}, "hole_density_of_states_mass_mₑ": 2.5, "effective_density_of_valence_states_at_300_K_per_cm3": 1e+20, "valence_top_at": "near k = (0.65, −0.31, 0.15)", "distance_to_the_next_valence_band_of_its_spin_eV": 0.17, "distance_to_the_valence_top_of_the_other_spin_eV": 0.05}, "ground_state": {"method": "r²SCAN+U", "program": "dft", "energy_above_hull_meV_per_atom": 0, "magnetic_order": "ferromagnetic"}, "run_times": {"this_property": ["r²SCAN+U single point with band energies, 5 runs (9 atoms, 8×8×8 k-mesh, spin-polarised): from 12 s (bands at 279 k-points) to 27 s (bands at 320 k-points) on 16 vCPUs (AMD EPYC), summing to 89 s.", "r²SCAN+U single point with band energies (9 atoms, 8×8×8 k-mesh, bands at 1 k-point, spin-polarised): 27 s on 4 vCPUs (AMD EPYC).", "BoltzTraP2, band interpolation and Boltzmann transport (9 atoms, 6 bands, 555 irreducible k-points): 10 s on 4 vCPUs (Intel Xeon).", "Together these used 26 vCPU-minutes."]}}